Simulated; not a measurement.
{"formula": "Nb2FeSi2", "space_group": "Immm", "property": "electric field gradients and quadrupole couplings", "method": {"name": "r²SCAN", "program": "dft", "known_error": "In our tests on 74 crystals, none a known magnet or with a U, 83 quadrupole couplings lay typically 10% from the measured ones, but small ones can be far off, and in four salts with nearly degenerate d orbitals Fe's Mössbauer splittings were mostly 1.6 to 3 times too large."}, "notes": ["The gradients are for atoms at rest. Vzz is the tensor's principal value of largest size. A coupling is the size of eQVzz/h, for the isotope's tabulated quadrupole moment Q (Stone, IAEA, INDC(NDS)-0833, 2021).", "The gradients are those of the magnetic state, whose order, uneven filling of the orbitals or slight distortion can give a site a gradient or an asymmetry that the structure's symmetry forbids. Where it makes a site's atoms differ, the largest is given. An NQR line leaves out the hyperfine field of that order, which would split it.", "The remaining notes are on the crystal's structure and ground state.", "r²SCAN puts the magnetic metals Cr, Fe and Co too low in energy beside many of their compounds, so one that has been made can seem unstable, most of all where that element is among its competing phases.", "r²SCAN can give a metal moments that are too large, or that the real one lacks, and can choose the wrong order."], "caution": "Some of these results are doubtful; see the notes after them.", "values": {"sites": {"Nb": {"Vzz_1e21_V_per_m2": 4.42, "asymmetry": 0.66, "Vzz_axis": "along a", "isotope": "93Nb", "quadrupole_coupling_size_MHz": 34.2, "highest_NQR_line_MHz": 5.5}, "Fe": {"Vzz_1e21_V_per_m2": -5.56, "asymmetry": 0.11}, "Si": {"Vzz_1e21_V_per_m2": 3.01, "asymmetry": 0.51}}}, "structure": {"cell": {"a": 3.676, "b": 5.051, "c": 7.718}, "sites": [["Nb", "4i", 0, 0, 0.2982], ["Fe", "2b", 0, 0.5, 0.5], ["Si", "4g", 0, 0.2643, 0]], "relaxed_in": "r²SCAN", "starting_structure": "a guess, made by putting other elements into another crystal's structure, and relaxing or resizing it with learned potentials"}, "ground_state": {"method": "r²SCAN", "program": "dft", "energy_above_hull_meV_per_atom": 15, "magnetic_order": "ferromagnetic", "kind_of_order_is_decided_in_this_method": false}, "notes_on_the_results": {"notes": ["By Löwdin's projections, Nb's d orbitals hold 4.45 electrons, and dxy + dx²−y² − (dxz + dyz)/2 − dz² is +0.04, with z along the axis of Vzz. These counts move charge from anions to cations, so they compare only between sites with like neighbours, and to about 0.03 electron. A positive imbalance makes Vzz more positive, but uneven p orbitals, which aren't counted, often outweigh it.", "At Fe and Si, a coarser mesh of k-points may change the gradient by up to a quarter, or by 0.04 × 10²¹ V/m² where it is small.", "The remaining notes are on the crystal's structure and ground state.", "The magnetic order is undecided, since the lowest states are too close to rank with confidence."]}, "run_times": {"this_property": ["r²SCAN single point with electric field gradients, 2 runs (5 atoms, spin-polarised): 35 s (3,200 k-points) and 75 s (5,616 k-points) on 16 vCPUs (AMD EPYC).", "r²SCAN single point (5 atoms, 1,536 k-points, spin-polarised): 52 s on 4 vCPUs (AMD EPYC).", "Together these used 33 vCPU-minutes."]}}